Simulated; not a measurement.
{"formula": "FeB4", "space_group": "P6_3/mmc", "property": "magnetic ordering temperature, exchange couplings and magnons", "method": {"name": "r²SCAN linear response, with a classical Monte Carlo", "program": "The DFT code and UppASD 6.0.2"}, "notes": ["The spins are turned slightly, with all the electrons free to relax, and the energy is mapped on E = −Σ J e·e over pairs of unit vectors, so a positive J favours parallel spins.", "The model leaves out anisotropy, which can hold a collinear order against a small gain.", "The Curie–Weiss temperature is much rougher than an ordering temperature, and can have the wrong sign where couplings compete.", "A coupling's neighbours are the number of such pairs that an atom of its first site has, on average.", "The remaining notes are on the crystal's structure and ground state.", "r²SCAN puts the magnetic metals Cr, Fe and Co too low in energy beside many of their compounds, so one that has been made can seem unstable, most of all where that element is among its competing phases.", "r²SCAN can give a metal moments that are too large, or that the real one lacks, and can choose the wrong order."], "caution": "Some of these results are doubtful; see the notes after them.", "structure": {"cell": {"a": 2.868, "c": 10.037}, "sites": [["Fe", "2c", "1/3", "2/3", 0.25], ["B", "4f", "1/3", "2/3", 0.0437], ["B", "4f", "1/3", "2/3", 0.6246]], "relaxed_in": "r²SCAN", "starting_structure": "a calculated one from the Open Quantum Materials Database"}, "values": {"curie_temperature_K": null, "mean_field_temperature_K": null, "curie_weiss_temperature_K": 264, "model_keeps_the_order": false, "magnon_bandwidth_meV": null, "mean_spins_with_what_they_induce_μB": {"Fe": 1.13}, "chief_couplings": [{"pair": "Fe–Fe", "distance_Å": 2.87, "neighbours": 6, "J_meV": 8.6}, {"pair": "Fe–Fe", "distance_Å": 4.97, "neighbours": 6, "J_meV": -10.8}, {"pair": "Fe–Fe", "distance_Å": 5.28, "neighbours": 6, "J_meV": 2.0}, {"pair": "Fe–Fe", "distance_Å": 5.74, "neighbours": 6, "J_meV": 11.9}, {"pair": "Fe–Fe", "distance_Å": 7.59, "neighbours": 12, "J_meV": -2.3}, {"pair": "Fe–Fe", "distance_Å": 8.31, "neighbours": 6, "J_meV": -2.1}, {"pair": "Fe–Fe", "distance_Å": 8.6, "neighbours": 6, "J_meV": 4.5}]}, "ground_state": {"method": "r²SCAN", "program": "dft", "energy_above_hull_meV_per_atom": 52, "magnetic_order": "ferromagnetic"}, "notes_on_the_results": {"notes": ["In this calculation it is a metal.", "All of one atom's couplings add up to: Fe +68.4 meV. The model fades them out between 12 and 24 Å, and each sum is of the faded ones, though the chief couplings are given whole.", "Cooled in UppASD, the model ends in a spiral with a period of about 6.4 Å, 23 meV per spin below this order. That gain is 39.8% of the cooled state's energy. In that state the Fe–Fe pairs at 2.87 Å that are parallel in this order have a mean cosine of −0.18, and the Fe–Fe pairs at 4.97 Å that are parallel in this order have a mean cosine of −0.46.", "In a classical Monte Carlo (UppASD) the cooled state orders at 318 K, against 437 K in mean field. Since that state isn't the collinear order that was calculated, neither of its temperatures is given as a value. Couplings from small turns may not hold so far from the calculated order, so they suggest only that turning some spins would lower it. Moments this small change their size as they turn, which the model leaves out, so the temperatures may be wrong by a factor of two or more.", "The response is on a k-mesh of 1,445 points, with a smearing of 0.1 eV.", "A metal's distant couplings converge slowly. In our test on 142 metals of up to 16 atoms, by the force theorem, a k-mesh 1.5 times as fine, with the couplings faded out by 36 Å, changed the mean-field temperature by a median 1%. It changed those stiffnesses and magnon speeds that we would give as values by a median 3%, and one in ten by over 14%, and it reversed the order's stability against small turns in 9 of the metals.", "The remaining notes are on the crystal's structure and ground state.", "Another structure of this formula, a measured one (COD 1512396) in space group Pnnm, lies 38 meV per atom below the crystal."]}, "run_times": {"this_property": ["r²SCAN single point (10 atoms, 300 k-points, spin-polarised, light settings): 6 s on 4 vCPUs (AMD EPYC).", "r²SCAN single point with exchange couplings (10 atoms, 1,445 k-points, spin-polarised): 11 min on 4 vCPUs (Intel Xeon).", "UppASD, classical Heisenberg Monte Carlo temperature scan with the model's ground state (2 spins and 1,648 couplings per cell, supercells of some thousands of spins): 8.1 min on 4 vCPUs (Intel Xeon).", "Together these used 77 vCPU-minutes."]}}